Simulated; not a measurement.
{"material": "amorphous Si₆₄Al₃₆ oxide", "family": "silicate glasses and oxynitrides", "design": {"base": "Al", "second": "Si", "second_percent": 64, "third": null, "third_percent": 0, "fourth": null, "fourth_percent": 0, "nitrogen": 0}, "nominal_atomic_percent": {"Al": 12.77, "O": 64.54, "Si": 22.7}, "method": "One cell of this glass, which learned potentials quenched from the melt and DFT then relaxed. One cell's values scatter about the glass's. Springs kept the hot anions from pairing. So fast a quench leaves more disorder than a real glass has, and the composition may really crystallise or unmix. VASP then calculated the cells in r²SCAN+rVV10 at one k-point, without spin. A cell counts as relaxed if no force is over 0.15 eV/Å. A learned potential proposes how the ions follow a strain or a field, and directions in which it slides are pinned. That can leave one cell's modulus a fifth too high. The moduli are Voigt's averages, an upper bound. Neighbours are counted within 1.32 times the cation's usual distance to its three nearest anions, and their means are over the cations. The mean bond length averages each kind of bond's median. The formation energy is from the elements' crystals and molecules, whose runs had their own cutoff and k-meshes, with no correction. The electrons' responses are plain r²SCAN's. The spectrum is of independent electrons on a finer mesh, with the empty bands raised by HSE06's shift. Tauc's line is fitted where α is 30,000 to 200,000 per cm, and no gap is given where it ends well below the cells' lowest transitions. The index is at 633 nm, from ε∞ in a finite field, with that spectrum's dispersion.", "check_against_measurements": {"summary": "Against measurements on dense films and bulk glasses of oxides and oxynitrides, this method's mean error, and its root-mean-square error in a change, were: density 1% low and 5% (45 cases); Young's modulus 18% low and 21% (29 cases); index 1% high and 3% (34 cases); dielectric constant κ 3% low and 37% (76 cases); Tauc gap 13% low and 23% (31 cases, and 1 with no value). Over amorphous materials of all sorts, they were 1% high and 2% for 50 bond lengths, and 1% high and 13% for 53 coordination numbers. No formation energy or thermal conductivity was compared.", "properties": {"density": {"bar": "met", "least_change_taken_as_resolved": "12%"}, "Young's modulus": {"bar": "missed, with an error in a change of 21% (23% among films), against a bar of 11% and 64% for predicting no change", "least_change_taken_as_resolved": "26%"}, "refractive index": {"bar": "missed, with an error in a change of 4.1% among films, against a bar of 3.5% and 19% for predicting no change", "least_change_taken_as_resolved": "7%"}, "dielectric constant κ": {"bar": "missed, with an error in a change of 37% (45% among films), against a bar of 15% and 90% for predicting no change", "least_change_taken_as_resolved": "57%"}, "Tauc gap": {"bar": "missed, with an error in a change of 23%, against a bar of 9% and 39% for predicting no change", "least_change_taken_as_resolved": "26%"}, "mean bond length": {"bar": "missed, with an error in a change of 2.7% among films, against a bar of 2% and 22% for predicting no change", "least_change_taken_as_resolved": "4%"}, "mean coordination number": {"bar": "missed, with an error in a change of 13% (15% among films), against a bar of 10% and 69% for predicting no change", "least_change_taken_as_resolved": "17%"}}}, "atoms_in_the_cell": {"Al": 12, "O": 64, "Si": 23}, "density_g_per_cm3": 2.449, "youngs_modulus_gpa": 85.589, "mean_coordination": 4.057, "mean_bond_length_angstrom": 1.68, "formation_energy_ev_per_atom": -3.005, "bulk_modulus_gpa": 57.186, "shear_modulus_gpa": 34.221, "failures": [], "structure_from_the_learned_potential": {"cubic_cell_side_angstrom": 11.069, "positions_angstrom": {"Al": [[8.769, 2.898, 5.476], [6.854, 0.959, 5.744], [4.979, 10.715, 10.981], [2.121, 1.341, 1.129], [0.464, 10.693, 3.588], [3.026, 5.942, 4.419], [7.437, 9.399, 1.434], [5.132, 7.406, 5.516], [7.885, 8.797, 4.663], [10.869, 0.751, 6.803], [5.495, 7.721, 0.687], [6.335, 3.855, 7.436]], "O": [[8.107, 10.484, 8.746], [7.817, 7.027, 4.379], [0.866, 9.001, 3.642], [2.192, 3.598, 7.458], [9.81, 7.357, 10.419], [7.404, 7.72, 0.749], [8.331, 5.377, 0.15], [7.684, 10.284, 6.067], [10.441, 10.576, 9.942], [3.407, 5.193, 9.422], [3.297, 7.442, 5.53], [7.272, 5.34, 7.397], [7.248, 7.029, 9.416], [7.837, 1.153, 1.888], [3.944, 10.338, 5.708], [10.885, 5.238, 0.499], [10.111, 0.323, 2.979], [5.706, 9.495, 1.007], [4.362, 3.206, 0.086], [5.396, 6.747, 2.08], [6.929, 3.117, 0.388], [5.903, 8.803, 4.715], [2.482, 2.827, 1.844], [4.525, 4.277, 2.56], [2.983, 8.631, 7.875], [3.487, 1.866, 5.87], [5.744, 1.063, 10.49], [9.352, 3.229, 1.32], [5.887, 0.413, 4.35], [5.702, 7.341, 7.126], [2.855, 5.255, 0.844], [4.094, 9.892, 3.208], [0.196, 7.619, 1.49], [1.113, 1.281, 10.852], [5.932, 3.283, 8.996], [7.17, 2.74, 6.3], [4.86, 5.995, 4.429], [4.496, 9.732, 9.68], [8.949, 4.505, 4.891], [8.729, 1.458, 10.456], [9.644, 8.833, 4.909], [10.044, 2.106, 6.28], [2.477, 8.738, 1.637], [0.692, 0.937, 8.223], [2.683, 4.325, 4.929], [10.072, 10.02, 7.136], [8.202, 8.074, 7.313], [8.228, 1.373, 4.491], [3.254, 0.224, 7.976], [1.993, 6.619, 3.248], [6.963, 4.843, 3.263], [9.332, 5.637, 2.586], [5.647, 0.828, 7.024], [4.205, 7.249, 10.738], [1.849, 10.096, 9.733], [3.533, 0.114, 0.918], [0.841, 8.2, 6.364], [8.395, 10.104, 0.277], [7.891, 9.918, 3.12], [2.203, 6.166, 7.362], [1.511, 6.867, 10.358], [4.396, 4.34, 6.961], [0.464, 10.779, 5.4], [1.795, 0.169, 2.539]], "Si": [[0.773, 0.254, 9.664], [3.0, 6.217, 10.631], [5.524, 5.465, 2.989], [5.731, 2.666, 10.449], [2.298, 7.683, 6.821], [8.902, 10.946, 10.122], [4.126, 0.573, 6.689], [1.364, 7.913, 2.56], [3.012, 10.168, 2.1], [10.854, 9.275, 5.806], [8.439, 9.691, 7.39], [8.217, 2.228, 0.725], [9.472, 4.832, 1.189], [3.145, 3.392, 6.13], [3.173, 9.916, 8.837], [8.258, 6.887, 10.67], [3.557, 3.878, 1.317], [0.102, 6.79, 0.107], [4.998, 10.188, 4.488], [7.103, 6.889, 7.786], [8.314, 5.561, 3.87], [3.036, 4.902, 7.931], [8.534, 0.468, 3.166]]}}, "structure_relaxed_by_dft": {"cubic_cell_side_angstrom": 11.057, "positions_angstrom": {"Al": [[8.742, 2.896, 5.49], [6.842, 0.96, 5.733], [4.987, 10.704, 10.971], [2.133, 1.34, 1.125], [0.468, 10.69, 3.575], [3.027, 5.933, 4.408], [7.427, 9.396, 1.435], [5.131, 7.396, 5.506], [7.871, 8.796, 4.652], [10.851, 0.733, 6.8], [5.493, 7.71, 0.693], [6.306, 3.859, 7.42]], "O": [[8.102, 10.502, 8.722], [7.8, 7.02, 4.402], [0.869, 8.998, 3.636], [2.187, 3.583, 7.434], [9.801, 7.351, 10.397], [7.401, 7.719, 0.758], [8.323, 5.377, 0.169], [7.674, 10.267, 6.042], [10.427, 10.574, 9.936], [3.396, 5.174, 9.415], [3.298, 7.432, 5.515], [7.249, 5.338, 7.384], [7.234, 7.016, 9.414], [7.818, 1.167, 1.89], [3.934, 10.313, 5.706], [10.881, 5.236, 0.505], [10.098, 0.326, 2.974], [5.698, 9.484, 1.016], [4.339, 3.187, 0.078], [5.394, 6.739, 2.086], [6.909, 3.133, 0.389], [5.896, 8.794, 4.702], [2.481, 2.819, 1.859], [4.547, 4.255, 2.546], [2.984, 8.617, 7.868], [3.497, 1.852, 5.862], [5.756, 1.062, 10.483], [9.336, 3.236, 1.339], [5.868, 0.421, 4.343], [5.683, 7.346, 7.124], [2.861, 5.253, 0.851], [4.078, 9.882, 3.202], [0.189, 7.622, 1.486], [1.128, 1.288, 10.831], [5.916, 3.282, 8.979], [7.131, 2.745, 6.279], [4.862, 5.981, 4.428], [4.506, 9.716, 9.672], [8.95, 4.499, 4.906], [8.719, 1.478, 10.447], [9.63, 8.824, 4.891], [9.977, 2.075, 6.327], [2.477, 8.721, 1.62], [0.706, 0.915, 8.205], [2.699, 4.309, 4.905], [10.061, 10.008, 7.116], [8.185, 8.071, 7.32], [8.214, 1.376, 4.492], [3.255, 0.221, 7.982], [1.996, 6.612, 3.24], [6.972, 4.833, 3.265], [9.336, 5.649, 2.602], [5.651, 0.8, 7.022], [4.218, 7.233, 10.716], [1.848, 10.07, 9.733], [3.536, 0.112, 0.903], [0.843, 8.191, 6.35], [8.364, 10.107, 0.265], [7.877, 9.921, 3.114], [2.206, 6.154, 7.345], [1.516, 6.864, 10.347], [4.395, 4.326, 6.955], [0.465, 10.776, 5.386], [1.791, 0.166, 2.519]], "Si": [[0.779, 0.251, 9.656], [3.003, 6.21, 10.62], [5.529, 5.45, 2.989], [5.718, 2.667, 10.434], [2.3, 7.673, 6.808], [8.887, 10.953, 10.105], [4.126, 0.558, 6.691], [1.365, 7.905, 2.552], [3.007, 10.153, 2.083], [10.847, 9.263, 5.783], [8.426, 9.687, 7.375], [8.199, 2.245, 0.729], [9.471, 4.837, 1.206], [3.152, 3.381, 6.112], [3.174, 9.894, 8.837], [8.25, 6.883, 10.665], [3.554, 3.867, 1.32], [0.105, 6.788, 0.102], [4.985, 10.176, 4.478], [7.086, 6.886, 7.784], [8.316, 5.56, 3.884], [3.027, 4.888, 7.923], [8.521, 0.477, 3.163]]}}, "run_times": ["melt and quench on the learned potential PET-MAD-S 1.6 (with VASP's single points, to correct its pressure), 4 runs (96 to 104 atoms): 6,552 to 7,646 s each on 4 vCPUs (AMD EPYC).", "r²SCAN+rVV10 relaxation in VASP, 6 runs (96 to 104 atoms): 175 to 389 s each on 16 vCPUs (AMD EPYC, Intel Xeon).", "r²SCAN response to a field in VASP, 4 runs (96 to 104 atoms): 804 to 1,397 s each on 16 vCPUs (AMD EPYC, Intel Xeon).", "r²SCAN response to a field in VASP (again, by damped steps, as the Born charges had missed their sum rule), 3 runs (96 to 104 atoms): 1,145 to 2,626 s each on 16 vCPUs (AMD EPYC).", "r²SCAN+rVV10 force constants in VASP, 4 runs (96 to 104 atoms): 423 to 732 s each on 16 vCPUs (AMD EPYC, Intel Xeon).", "r²SCAN+rVV10 elastic constants in VASP, 6 runs (96 to 104 atoms): 600 to 1,135 s each on 16 vCPUs (AMD EPYC, Intel Xeon).", "HSE06 levels in VASP, 4 runs (96 to 104 atoms): 95 to 136 s each on 16 vCPUs (AMD EPYC).", "r²SCAN optical spectrum in VASP, 4 runs (96 to 104 atoms): 308 to 836 s each on 16 vCPUs (AMD EPYC).", "melt and quench on the learned potential PET-MAD-S 1.6, 2 runs (99 atoms): 3,842 to 4,016 s each on 4 vCPUs (AMD EPYC, Intel Xeon)."]}